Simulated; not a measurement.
{"formula": "RhAs3", "space_group": "Im-3", "property": "the elastic constants, and the bulk, shear and Young's moduli", "method": {"name": "small strains, starting from the crystal as relaxed in PBEsol", "program": "our DFT code", "run_in": "PBEsol", "as_run": ["Our DFT code strained the relaxed crystal, in PBEsol."], "in_general": "The cell is strained slightly along each independent direction, its atoms are relaxed, and the elastic constants are read from the stresses, in the ground state's own method and magnetic order. The moduli are Hill's means for a dense polycrystal at 0 K. They say how a perfect crystal gives at first, and nothing of when it yields or breaks. Our DFT code, VASP or ABINIT gives the forces and stresses, and our own scripts fit the constants to them. Outside our DFT code they also relax the atoms, and they correct VASP's stress for its cutoff."}, "notes": ["Our DFT code strained the relaxed crystal, in PBEsol."], "values": {"bulk_modulus_in_GPa": 132, "shear_modulus_in_GPa": 79, "Young's_modulus_in_GPa": 197}, "structure": {"cell": {"a": 8.455}, "sites": [["Rh", "8c", 0.25, 0.25, 0.25], ["As", "24g", 0, 0.1469, 0.3482]], "relaxed_in": "PBEsol", "starting_structure": "a measured one from the Crystallography Open Database"}, "notes_on_the_results": {"notes": ["Elastic constants in GPa (atoms relaxed under strains of about 2%): C₁₁ = 246, C₁₂ = 74.3, C₄₄ = 74.2.", "A polycrystal, by Hill's mean: bulk modulus 132 GPa, shear modulus 78.7 GPa, Young's modulus 197 GPa, Poisson's ratio 0.25."]}, "run_times": {"this_calculation": ["Our DFT code, PBEsol relaxation in a fixed cell for the elastic constants, 2 runs (16 atoms, 10×10×10 k-mesh): 3.0 min (5 steps) and 4.2 min (4 steps) on 16 vCPUs."]}}